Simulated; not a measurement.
{"formula": "CaLaAg2", "space_group": "P4/mmm", "property": "orbital make-up of the electronic states", "method": {"name": "r²SCAN, with Löwdin's projections of the states", "program": "our DFT code", "known_error": "In our tests on 61 crystals, our DFT code and VASP agreed within 0.05 eV on a centre and 1 point on a share nine times in ten, but another choice of orbitals often changes a share by 10 to 60% of itself, and typically moves a centre by 0.1 eV, or by 0.3 for an early metal's d and 0.7 for a metal's p."}, "notes": ["Our DFT code projects the states on free atoms' orbitals, made orthogonal by Löwdin's method, and our own script averages over energy, so counts and shares are approximate.", "A shell's centre is the mean energy of the middle 80% of its filled states, over all its element's atoms, and its marks are the means around their 10% and 90% points. Its count includes its share of the bonds, so a formally empty shell has one too.", "Energies are from the Fermi level, and states are counted down to −12 eV, or −17 for La 5d. A shell may have gaps between its marks, so its centre is a mean and needn't be a level. Weight in a distant band can pull a mark far out, and the centre too.", "Densities of states are of both spins, and are converged to about 5%, except beside narrow peaks and in dips. Those at the Fermi level are averaged over about 0.1 eV, so beside a steep edge they take in its tail.", "The rest of the states lies in shells that aren't named, such as most elements' outer s, or in no orbital, as between the atoms. Most metals' empty p shells aren't projected on, so their neighbours' counts and shares take in part of that weight.", "The empty d shell of Ca is projected on for the shares, and not for the counts.", "The d shells of Ca and La are wide enough to take in part of the neighbours' states, so their weight in the filled states and at the Fermi level can be too high.", "The f shell of La is empty in the free atom, so its count is mixed in from other states, and its weight in the filled states and at the Fermi level depends much on the projection."], "values": {"filled_shells": {"La 5d": {"electrons_per_atom": 2.6, "centre_eV": -1.68, "lower_mark_eV": -5.0, "upper_mark_eV": -0.2}, "La 4f": {"electrons_per_atom": 0.1, "centre_eV": -1.67, "lower_mark_eV": -5.2, "upper_mark_eV": -0.1}, "Ag 4d": {"electrons_per_atom": 9.8, "centre_eV": -5.06, "lower_mark_eV": -5.3, "upper_mark_eV": -4.7}}, "states_at_the_fermi_level_per_eV_per_atom": 0.83, "mean_states_per_eV_per_atom_in_ranges_from_the_fermi_level": {"−1.5 to 0 eV": 0.48, "−0.3 to 0 eV": 0.78, "0 to 0.3 eV": 0.87, "0 to 1.5 eV": 0.86}, "shares_at_the_fermi_level_percent": {"La 5d": 42, "Ca 3d": 18, "La 4f": 5, "Ag 4d": 4, "the rest": 32}, "states_at_the_fermi_level_per_eV_per_atom_of_its_element": {"Ca 3d": 0.59, "La 5d": 1.38, "La 4f": 0.16, "Ag 4d": 0.06}}, "structure": {"cell": {"a": 5.387, "c": 3.627}, "sites": [["Ca", "1a", 0, 0, 0], ["La", "1c", 0.5, 0.5, 0], ["Ag", "2e", 0, 0.5, 0.5]], "relaxed_in": "r²SCAN", "starting_structure": "a calculated one from the Alexandria database"}, "ground_state": {"method": "r²SCAN", "program": "our DFT code", "energy_above_hull_meV_per_atom": 28, "magnetic_order": "none"}, "notes_on_the_results": {"notes": ["Within 1.5 eV of the Fermi level the density of states, per eV and atom and averaged over about 0.1 eV, is highest (1.32) at +1.20 eV. Within 1.5 eV of the Fermi level it is lowest (0.13) at the lower end of that range.", "The remaining notes are on the crystal's structure and ground state.", "The crystal lies 28 meV per atom above another structure of this formula, one from the Materials Project in space group Fm-3m."]}, "run_times": {"this_property": ["Our DFT code, r²SCAN single point with density of states, 2 runs (4 atoms, 490 k-points, 2,592-point k-mesh for the density of states): 23 to 36 s each on 4 vCPUs (Intel Xeon).", "Of these, the runs added for the analysis of the shells (methods run: r²SCAN) used 92 vCPU-seconds.", "Of these, the runs added for the analysis of the Fermi level (methods run: r²SCAN) used 2.4 vCPU-minutes.", "A calculation may also rest on runs that weren't added for it."]}}